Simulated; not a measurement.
{"formula": "CdZnTeSe", "space_group": "R3m", "property": "surface energy and band edges", "of": {"face": "(1 1 -2 3)", "terminations": ["Zn, with Te at 0.26 Å beneath it as cut", "Se, with Cd at 0.26 Å beneath it as cut"]}, "method": {"name": "r²SCAN+rVV10 on a slab", "program": "dft"}, "notes": ["The cut breaks 3.6 Cd–Se (2.65 Å), 3.6 Zn–Te (2.64 Å) and 1.8 Zn–Se (2.44 Å) bonds per nm², for the two new faces together.", "The slab's two sides differ, so its energy and stress are their means, and any pair of numbers is in the order of the terminations.", "The slab is bare and stoichiometric. A learned potential (PET-OMat) chose its cut.", "The values leave out spin–orbit coupling.", "The remaining notes are on the crystal's structure and ground state.", "Without spin–orbit coupling, a narrow gap in r²SCAN+rVV10 of a compound of Sb, Te, Hg or Tl can be too wide as well as too narrow.", "With spin–orbit coupling a gap in r²SCAN+rVV10 is usually too narrow, so it needn't be nearer the real one than the gap without."], "caution": "Some of these results are doubtful; see the notes after them.", "values": {"mean_surface_energy_J_per_m2": null, "ionisation_energy_eV": null, "electron_affinity_eV": null}, "structure": {"cell": {"a": 4.308, "c": 21.078}, "sites": [["Cd", "3a", 0, 0, 0], ["Zn", "3a", 0, 0, 0.4918], ["Te", "3a", 0, 0, 0.8666], ["Se", "3a", 0, 0, 0.3761]], "relaxed_in": "r²SCAN+rVV10", "starting_structure": "a calculated one from the Alexandria database", "slab": {"atoms": 40, "thickness_A": 20.6, "surface_cell": {"a": 7.45, "b": 7.46, "gamma": 80.4}}}, "ground_state": {"method": "r²SCAN+rVV10", "program": "dft", "energy_above_hull_meV_per_atom": 32, "magnetic_order": "none"}, "notes_on_the_results": {"notes": ["As cut, the slab has an electric field inside, from a polar cut or from charge that passes between its sides, and it wasn't relaxed. Another termination of this face needn't have one. Such a field tilts a slab's levels, and makes its energy depend on its thickness. So its figures are unreliable, and none is given as a value."], "on_the_method": {"known_error": "None applies, since it gives no value."}}, "run_times": {"this_property": ["The learned potential PET-OMat, first guess at the structure, which DFT may not use (4 atoms): 16 s on 4 vCPUs (AMD EPYC).", "The learned potential PET-OMat, screening and relaxations of candidate slabs, 4 runs (at most 128 atoms): from 52 s (1 face) to 2.7 min (12 faces) on 16 vCPUs (AMD EPYC), summing to 5.6 min.", "r²SCAN+rVV10 relaxation in a fixed cell, 6 runs (cell with vacuum): from 32 s (28 atoms, 9 k-points, 4 steps) to 4.1 min (80 atoms, 6 k-points, 7 steps) on 16 vCPUs (AMD EPYC), summing to 9.6 min.", "r²SCAN+rVV10 single point, 18 runs: from 23 s (28 atoms, 10 k-points, cell with vacuum) to 5.0 min (80 atoms, 14 k-points, cell with vacuum) on 16 vCPUs (AMD EPYC), summing to 32 min.", "r²SCAN+rVV10 single point, 9 runs: from 13 s (4 atoms, 108 k-points) to 2.9 min (4 atoms, 1,872 k-points) on 4 vCPUs (AMD EPYC), summing to 8.2 min.", "r²SCAN+rVV10 single point with band energies, 3 runs (cell with vacuum): from 1.7 min (40 atoms, 10 k-points, bands at 21 k-points) to 7.3 min (80 atoms, 14 k-points, bands at 15 k-points) on 16 vCPUs (AMD EPYC), summing to 11 min.", "r²SCAN+rVV10 single point with band energies, 2 runs (4 atoms, bands at 1 k-point): 9 s (64 k-points) and 12 s (196 k-points) on 4 vCPUs (AMD EPYC).", "HSE06 single point (4 atoms, 196 k-points): 17 s on 16 vCPUs (AMD EPYC).", "HSE06 single point, 2 runs (28 atoms, cell with vacuum): 8.3 min (4 k-points) and 10 min (3 k-points) on 16 vCPUs (AMD EPYC).", "HSE06 single point (56 atoms, 4 k-points, cell with vacuum): 46 min on 32 vCPUs (AMD EPYC).", "Together these used 46 vCPU-hours.", "These runs were for 7 cuts of its faces together."]}}